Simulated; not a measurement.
{"formula": "CuInZrSe3", "space_group": "Cmcm", "property": "doping limits", "method": {"name": "r²SCAN supercells of the charged native defects, at one k-point, corrected for their size, and set against HSE06's band edges", "program": "VASP 6.6.1, with our DFT code for the band edges and the permittivity, and pydefect 0.10.1 for the correction", "known_error": "Where two crystals' limits differed by 0.75 eV or more, the one with the lower value had reached the higher measured carrier density in 26 of 26 p-type pairs, mostly against three oxides, and 36 of 47 n-type ones, and in wide gaps the limits can be too hopeful by 0.7 eV or more."}, "notes": ["A limit is the Fermi level at which the first of these native defects costs nothing, and says nothing of whether a dopant dissolves or is shallow.", "The remaining notes are on the crystal's structure and ground state.", "r²SCAN puts Cu's and Ag's filled d levels too high, so such a compound's gap is typically 0.6 to 1.1 eV too narrow, and can close."], "caution": "Some of these results are doubtful; see the notes after them.", "values": {"host_band_gap_eV": 0.79, "p_type_limit_above_valence_band_eV": -0.13, "n_type_limit_below_conduction_band_eV": 0.3, "growth_for_these_limits": "the best for each doping", "are_only_lower_bounds": true}, "structure": {"cell": {"a": 3.845, "b": 14.425, "c": 10.137}, "sites": [["Cu", "4c", 0, 0.4647, 0.25], ["In", "4c", 0, 0.749, 0.25], ["Zr", "4a", 0, 0, 0], ["Se", "4c", 0, 0.0691, 0.25], ["Se", "8f", 0, 0.3716, 0.0532]], "relaxed_in": "r²SCAN", "starting_structure": "a calculated one from the Alexandria database"}, "ground_state": {"method": "r²SCAN", "program": "our DFT code", "energy_above_hull_meV_per_atom": 51, "magnetic_order": "none"}, "notes_on_the_results": {"notes": ["The limits are from vacancies of Cu, In, Zr and Se; interstitial Cu, In, Zr and Se; the antisites Se on Cu, Se on Zr, Se on In, Cu on Se, Zr on Se, Zr on Cu, Zr on In, In on Se, In on Cu, Cu on Zr and In on Zr. Net charges are in brackets, with any spin. With its electrons paired, each is taken at its usual charges, or, if it has none, at growing charges of both signs, up to one that is too great for it, and beyond 4 only as far as its ions' full charges lead. Unpaired electrons are tried where one of those states has a level for them. A listed state needn't be the defect's stable one anywhere in the gap, and at a high charge may include carriers that the host traps beside it. The supercell has 60 atoms, and its images lie 10.1 Å apart. There, at one mean-value k-point, away from Γ, VASP relaxed 93 defect structures with PBEsol, and then, with r²SCAN, each defect's best at each charge that it held. A relaxation stops, often at its first step in the second functional, once it is predicted to gain under 4 meV more in the first or 8 meV in the second, and that gain is counted. One that runs out of steps may have up to 50 meV left. The size correction (after Kumagai and Oba) uses a static permittivity of 40 to 75 by axis, from our DFT code's perturbation theory with r²SCAN. That functional gives this crystal a direct gap of only 0.44 eV, so the permittivity is a rough one, from a coarse k-mesh that avoids the points of high symmetry.", "Aligned by the mean electrostatic potential, HSE06's valence-band top lies 0.23 eV below r²SCAN's, and its conduction-band bottom 0.11 eV above r²SCAN's, whose gap is 0.44 eV with the supercell's settings. The chemical potentials are bounded by the crystal's competing phases, calculated in our DFT code with r²SCAN at 0 K. Any lower form of its own formula is ignored. These energies put the crystal 51 meV per atom above its competing phases of other formulas, so it is taken as level with them, which narrows the chemical potentials' range or fixes them. No growth is in equilibrium with so unstable a crystal. Its own atoms' chemical potentials are on average 0.05 eV higher than those that are used, and one element's may be many times that, which could shift a limit either way.", "p-type limit: −0.13 eV, counted from the valence-band top into the gap, and so inside the band. Only with the Fermi level there would interstitial In (3+) cost nothing. By HSE06's edges that is too near the edge to tell whether p-type doping is hindered. This is with chemical potentials, counted from the elements at 0 K, of 0.00 eV for Cu, −0.49 eV for In, −2.99 eV for Zr and −0.87 eV for Se, in equilibrium with elemental Cu, solid InSe from the Materials Project, solid ZrSe₂ from the Materials Project and solid CuInSe₂ from the Materials Project.", "In that growth, with the Fermi level at the valence-band top, the formation energies, in the order in which the donors would pin it, are 0.39 eV for interstitial In (3+), 0.39 eV for In on Cu (2+), 1.03 eV for interstitial Zr (4+), 0.26 eV for interstitial Cu (+), 0.80 eV for Zr on In (3+), 0.84 eV for Zr on Cu (3+), 0.91 eV for In on Se (3+), 1.38 eV for interstitial Zr (3+, spin 1/2), 1.00 eV for interstitial In (2+, spin 1/2), 1.12 eV for Zr on In (2+, spin 1/2), 1.16 eV for the Se vacancy (2+), 3.50 eV for Zr on Se (6+), 3.10 eV for Zr on Se (4+), 3.26 eV for Zr on Se (3+, spin 1/2), 1.20 eV for interstitial In (+), 3.82 eV for Se on Cu (3+), 1.43 eV for Cu on Se (+), 3.75 eV for Zr on Se (2+) and 2.52 eV for Se on In (+). Where a defect costs more at a greater charge, by these energies it never takes that charge with the Fermi level in the gap. Interstitial In (3+) has 3 Se at 2.59 to 2.69 Å and 1 In at 2.74 Å, and one In atom has moved 1.4 Å away from it.", "n-type limit: 0.30 eV, counted from the conduction-band bottom into the gap. With the Fermi level there, the In vacancy (−) costs nothing. This gap is too narrow, beside the method's error, to tell whether n-type doping is hindered. This is with chemical potentials, counted from the elements at 0 K, of 0.00 eV for Cu, −0.13 eV for In, −2.26 eV for Zr and −1.24 eV for Se, in equilibrium with elemental Cu, solid InSe from the Materials Project, solid ZrSe₂ from the Materials Project and solid Cu₇In₃ from the Materials Project.", "In that growth, with the Fermi level at the conduction-band bottom, the formation energies, in the order in which the acceptors would pin it, are −0.30 eV for the In vacancy (−), −0.11 eV for the Cu vacancy (−), 0.24 eV for the Zr vacancy (4−), 0.89 eV for Cu on Zr (3−), 0.68 eV for In on Zr (2−, spin 1/2), 2.21 eV for Se on Zr (4−), 0.69 eV for In on Zr (−), 2.69 eV for interstitial Se (2−), 3.36 eV for Se on Zr (2−) and 2.88 eV for interstitial Se (−, spin 1/2). Around the In vacancy (−), its 8 nearest Se (at first 3.23 to 3.53 Å away) move by under 0.05 Å on average, its 2 nearest Cu (at first 3.66 Å away) move by under 0.05 Å on average, and its 2 nearest In (at first 3.84 Å away) move about 0.2 Å inwards.", "Se on Cu (+), Se on Cu (2+), Se on Zr (2+), Se on Zr (+), Se on In (3+), Se on In (2+), Cu on Se (3+), Cu on Se (2+) and Se on Zr (3−) are left out, since each doesn't hold that charge here, and takes electrons from the valence band or from distant atoms. In on Se (+), the Se vacancy (2−), the Se vacancy (−), Se on Zr (6−), Se on Zr (5−), Cu on Se (−), Zr on Se (2−), Zr on Se (−), In on Se (−) and In on Zr (3−) are left out, since each doesn't hold that charge here, and gives electrons to the conduction band or to distant atoms. Whether a defect holds a charge was tested only in PBEsol or r²SCAN, so a state that is left out might be held with the Fermi level between r²SCAN's band edge and HSE06's. The p-type limit lies beyond r²SCAN's own band edge, so such a state could pin the Fermi level sooner. Cu on In wasn't calculated, being neutral at the ions' usual charges. But such an added ion may take another charge, so a limit may be too hopeful. A hole or an electron in a wide orbital that is made of a band's own states is taken to move with that band's edge from r²SCAN to HSE06. The formation energies above include that change, which is 0.11 eV for interstitial In (2+, spin 1/2) and 0.11 eV for In on Zr (2−, spin 1/2)."]}, "run_times": {"this_property": ["Our DFT code, r²SCAN single point, 2 runs (12 atoms): 12 s (48 k-points) and 21 s (144 k-points) on 4 vCPUs (AMD EPYC).", "Our DFT code, HSE06 single point with band energies (12 atoms, 81 k-points, bands at 4 k-points): 4.2 min on 16 vCPUs (AMD EPYC).", "Our DFT code, HSE06 single point (12 atoms, 81 k-points): 1.8 min on 16 vCPUs (AMD EPYC).", "Our DFT code, r²SCAN single point with band energies (12 atoms, 80 k-points, bands at 4 k-points): 17 s on 4 vCPUs (AMD EPYC).", "Our DFT code, r²SCAN DFPT permittivity and Born charges with their ground state (12 atoms, 48 k-points): 4.4 min on 16 vCPUs (AMD EPYC).", "Our DFT code, r²SCAN DFPT Γ-point phonons with their ground state (12 atoms, 48 k-points): 22 min on 16 vCPUs (AMD EPYC).", "pydefect, finite-size charge corrections, 122 runs: 2 to 4 s each on 4 vCPUs, summing to 4.6 min.", "Its runs, timed or not, include those on the perfect crystal, and any on an element, but not those behind its hull of competing phases."]}}